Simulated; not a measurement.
{"formula": "Mn2CoSn", "space_group": "Imm2", "property": "Raman spectrum", "method": {"name": "harmonic modes at Γ, from force constants by displacements in r²SCAN", "program": "The DFT code, with our own scripts for the modes and their symmetries", "known_error": "In our tests on 8 metals, half of 23 measured Raman lines were met within 2.1%, but three were 13 to 15% off."}, "notes": ["The lines' areas aren't calculated.", "Scattering by magnons is left out.", "The k-points can move a metal's low modes far: in our tests a denser mesh raised one by half in one metal, and made a large imaginary one real in another.", "The values leave out spin–orbit coupling.", "The remaining notes are on the crystal's structure and ground state.", "r²SCAN puts the magnetic metals Cr, Fe and Co too low in energy beside many of their compounds, so one that has been made can seem unstable, most of all where that element is among its competing phases. r²SCAN puts grey tin, the reference for Sn, about 0.1 eV per atom too far below white tin, the metal (against the real difference in Mehl et al., arXiv:2010.07168). So a metal's formation energy can be about 0.1 eV too high for each Sn atom, as our fit to measured intermetallics also finds, with a wide scatter. That changes its energy above the hull only where elemental Sn is a competing phase.", "r²SCAN can give a metal moments that are too large, or that the real one lacks, and can choose the wrong order.", "r²SCAN's large moments on Mn made several metals' volumes over 5% too large in our tests."], "caution": "Some of these results are doubtful; see the notes after them.", "structure": {"cell": {"a": 3.53, "b": 4.175, "c": 8.188}, "sites": [["Mn", "2a", 0, 0, 0], ["Mn", "2b", 0, 0.5, 0.2531], ["Co", "2a", 0, 0, 0.515], ["Sn", "2b", 0, 0.5, 0.7606]], "relaxed_in": "r²SCAN", "starting_structure": "a calculated one from the Materials Project"}, "values": {"lines_allowed_by_symmetry": 9, "strongest_line_cm-1": null, "strongest_line_percent_of_area": null, "strongest_line_efficiency_1e-9_per_cm_per_sr": null, "total_efficiency_1e-9_per_cm_per_sr": null, "lines": [{"frequency_cm-1": 141, "symmetry": "B2", "kinetic_energy_and_motion": "Co 44%, Sn 32%, Mn 25%"}, {"frequency_cm-1": 144, "symmetry": "A1", "kinetic_energy_and_motion": "Mn 53%, Sn 42%"}, {"frequency_cm-1": 151, "symmetry": "B1", "kinetic_energy_and_motion": "Co 72%, Sn 23%"}, {"frequency_cm-1": 178, "symmetry": "B1", "kinetic_energy_and_motion": "Mn 78%"}, {"frequency_cm-1": 182, "symmetry": "B2", "kinetic_energy_and_motion": "Mn 64%, Co 35%"}, {"frequency_cm-1": 196, "symmetry": "A1", "kinetic_energy_and_motion": "Co 69%, Mn 31%"}, {"frequency_cm-1": 223, "symmetry": "B1", "kinetic_energy_and_motion": "Mn 79%, Sn 21%"}, {"frequency_cm-1": 244, "symmetry": "A1", "kinetic_energy_and_motion": "Mn 78%, Sn 17%"}, {"frequency_cm-1": 254, "symmetry": "B2", "kinetic_energy_and_motion": "Mn 73%, Sn 26%"}], "optical_modes_by_where_symmetry_allows_them": {"Raman and infrared": "3A1 + 3B1 + 3B2"}}, "ground_state": {"method": "r²SCAN", "program": "dft", "energy_above_hull_meV_per_atom": 142, "magnetic_order": "antiferromagnetic"}, "notes_on_the_results": {"notes": ["In r²SCAN the crystal has no gap, so any laser would be in resonance.", "A separate calculation of its harmonic spectrum, by frozen waves, found no imaginary mode at its own wavevectors.", "The remaining notes are on the crystal's structure and ground state.", "The crystal's relaxation began in space group F-43m with 4 atoms in the primitive cell, and didn't keep that symmetry.", "Against the structure on which the magnetic orders were first compared, the lowest one's relaxation strains the crystal by up to 26.4% and shifts atoms by up to 0.05 Å."]}, "run_times": {"this_property": ["r²SCAN finite-difference Γ-point phonons with their ground state (8 atoms, 672 k-points, spin-polarised): 20 min on 16 vCPUs (AMD EPYC)."]}}